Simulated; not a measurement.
{"formula": "CaPt3Ga6", "space_group": "P2_1/m", "property": "relaxed structure and formation energy", "method": {"name": "r²SCAN", "program": "our DFT code", "known_error": "On alloys and other crystals with few anions or none in our tests, it missed measured formation enthalpies by 0.05 eV per atom and volumes by 1.5% on average. Its competing phases and elements may have used any of our builds. Put on one zero, their energies agreed within 0.13 meV per atom in nine of ten, but about one magnetic run in fifty ended in another state."}, "notes": ["A learned potential took the relaxation's first steps, and DFT finished it. No distortion of lower symmetry was looked for, except any that an order of spins or orbitals brings, so the crystal may be unstable against one.", "The values with spin–orbit coupling rest on a further run, with no atom moved. All the others leave it out. In our tests on six compounds, our DFT code and VASP differed by 0.01 eV per atom on average in the coupling's effect on the formation energy.", "The hull is built from a list of measured and predicted phases of these elements, in the same method. Most of those were relaxed by a learned potential and then loosely by DFT, which in a few left the potential's cell as it was.", "In our tests the cohesive energies of 22 transition metals missed by 0.4 eV per atom on average, and a compound carries its elements' errors in proportion.", "The states at the Fermi level are averaged over about 0.1 eV.", "A label such as Pt1 counts that element's sites, in the structure's order.", "The formation energy is relative to fcc Ca, fcc Pt and α-Ga.", "Our list of phases has no other structure of this formula, so none was compared."], "values": {"formation_energy_eV_per_atom": -0.684, "energy_above_hull_meV_per_atom": 49, "cohesive_energy_eV_per_atom": 4.3, "band_gap_eV": 0.0, "states_at_fermi_level_per_eV_per_atom": 0.39, "unenhanced_sommerfeld_coefficient_mJ_per_K2_per_mol_of_atoms": 0.92, "density_g_per_cm3": 9.71, "volume_Å3_per_atom": 17.84, "magnetic_order": "none", "formation_energy_with_spin_orbit_eV_per_atom": -0.673, "band_gap_with_spin_orbit_eV": 0.0, "states_at_fermi_level_with_spin_orbit_per_eV_per_atom": 0.37, "dimensions_of_bonding": 3, "is_polar": false, "nearest_neighbours_Å": {"Pt–Ga": 2.5, "Ca–Ga": 3.04}, "neighbours": {"Ca": "10 Ga at 3.04 to 3.46 Å and 6 Pt at 3.36 to 3.49 Å", "Pt1": "7 Ga at 2.53 to 2.66 Å, 1 Pt at 3.13 Å and 2 Ca at 3.36 Å", "Pt2": "7 Ga at 2.51 to 2.64 Å, 1 Pt at 3.13 Å and 1 Ca at 3.38 Å", "Pt3": "7 Ga at 2.50 to 2.66 Å and 3 Ca (1 at 3.47 and 2 at 3.49 Å)", "Ga1": "3 Pt (2 at 2.51 and 1 at 2.57 Å), 3 Ga (2 at 2.82 and 1 at 2.88 Å) and 3 Ca (2 at 3.11 and 1 at 3.19 Å)", "Ga2 and Ga4": "4 Pt at 2.57 to 2.66 Å, 6 Ga at 2.75 to 3.12 Å and 1 Ca at 3.22 to 3.46 Å", "Ga3": "4 Pt (1 at 2.51, 1 at 2.53 and 2 at 2.56 Å) and 5 Ga (1 at 2.71, 2 at 2.75 and 2 at 2.85 Å)", "Ga5": "3 Pt (1 at 2.50 and 2 at 2.51 Å), 4 Ga (1 at 2.61, 1 at 2.71 and 2 at 2.93 Å) and 2 Ca at 3.04 Å", "Ga6": "3 Pt at 2.61 Å, 4 Ga (1 at 2.61, 2 at 2.83 and 1 at 3.04 Å) and 3 Ca (1 at 3.36 and 2 at 3.43 Å)"}, "lowest_mixture_of_other_formulas": [{"formula": "CaPt3Ga5", "space_group": "Pnma", "share_of_atoms": 0.54, "formation_energy_eV_per_atom": -0.785, "structure_is_by_analogy": true}, {"formula": "Ca2Pt3Ga9", "space_group": "Cmcm", "share_of_atoms": 0.28, "formation_energy_eV_per_atom": -0.697, "structure_is_by_analogy": true}, {"formula": "PtGa2", "space_group": "Fm-3m", "share_of_atoms": 0.18, "formation_energy_eV_per_atom": -0.63, "structure_is_from": "the Materials Project"}], "energy_above_that_mixture_meV_per_atom": 49}, "structure": {"cell": {"a": 8.78, "b": 4.263, "c": 9.548, "beta": 93.12}, "sites": [["Ca", "2e", 0.0508, 0.25, 0.3017], ["Pt", "2e", 0.1737, 0.25, 0.8868], ["Pt", "2e", 0.3934, 0.25, 0.1566], ["Pt", "2e", 0.7216, 0.25, 0.4873], ["Ga", "2e", 0.1871, 0.25, 0.6185], ["Ga", "2e", 0.4285, 0.25, 0.426], ["Ga", "2e", 0.4627, 0.25, 0.9051], ["Ga", "2e", 0.6904, 0.25, 0.2174], ["Ga", "2e", 0.7114, 0.25, 0.7483], ["Ga", "2e", 0.8964, 0.25, 0.9722]], "relaxed_in": "r²SCAN", "before_relaxation": {"source": "a calculated one from the Alexandria database", "space_group": "P2_1/m", "cell": {"a": 8.661, "b": 4.325, "c": 9.765, "beta": 93.67}, "sites": [["Ca", "2e", 0.0494, 0.25, 0.2988], ["Pt", "2e", 0.1681, 0.25, 0.8794], ["Pt", "2e", 0.3832, 0.25, 0.1539], ["Pt", "2e", 0.7251, 0.25, 0.4888], ["Ga", "2e", 0.1783, 0.25, 0.6127], ["Ga", "2e", 0.4266, 0.25, 0.4243], ["Ga", "2e", 0.4634, 0.25, 0.9074], ["Ga", "2e", 0.687, 0.25, 0.2216], ["Ga", "2e", 0.7121, 0.25, 0.7449], ["Ga", "2e", 0.8902, 0.25, 0.9763]]}}, "notes_on_the_results": {"notes": ["No lower state came from starting with parallel spins."]}, "run_times": {"relaxation_and_ground_state": ["The learned potential PET-MAD, first guess at the structure, which DFT may not use (20 atoms): 9 s on 4 vCPUs (AMD EPYC).", "Our DFT code, r²SCAN single point (20 atoms, 36 k-points, spin-polarised): 46 s on 4 vCPUs (Intel Xeon).", "Our DFT code, r²SCAN single point, 4 runs (20 atoms): from 7 s (96 k-points, light settings) to 21 s (252 k-points) on 16 vCPUs (AMD EPYC), summing to 57 s.", "Our DFT code, r²SCAN relaxation, 2 runs (20 atoms, 6 steps): 25 s (108 k-points) and 40 s (252 k-points) on 16 vCPUs.", "Our DFT code, r²SCAN single point with band energies (20 atoms, 120 k-points, bands at 195 k-points): 60 s on 16 vCPUs (Intel Xeon).", "Our DFT code, r²SCAN single point with density of states (20 atoms, 72 k-points, 576-point k-mesh for the density of states): 36 s on 16 vCPUs (Intel Xeon).", "Our DFT code, r²SCAN+SOC single point with density of states (20 atoms, 72 k-points, 576-point k-mesh for the density of states): 2.0 min on 16 vCPUs (Intel Xeon).", "Together these used 95 vCPU-minutes."]}}